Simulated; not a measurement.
{"formula": "CuAlCr4S8", "space_group": "F-43m", "property": "band gap", "method": {"name": "HSE06, without phonons or spin–orbit coupling", "program": "dft", "known_error": "In our tests on 44 magnetic insulators of 3d metals, HSE06 missed the measured gap, mostly an edge of absorption, by 0.7 eV on average, and was usually too wide."}, "notes": ["Whether the gap is direct is judged in the zone of the magnetic cell, which is twice as large as the crystal's primitive cell and folds its bands.", "HSE06 can open a false gap in a magnetic chalcogenide, pnictide or intermetallic compound of V, Cr, Fe, Co or Ni that is really a metal, or make a real gap far too wide: in one of our tests three times the measured one.", "The remaining notes are on the crystal's structure and ground state.", "r²SCAN can choose the wrong magnetic order, or give one to a crystal that really has none."], "structure": {"cell": {"a": 9.936}, "sites": [["Cu", "4a", 0, 0, 0], ["Al", "4c", 0.25, 0.25, 0.25], ["Cr", "16e", 0.6281, 0.6281, 0.6281], ["S", "16e", 0.3819, 0.3819, 0.3819], ["S", "16e", 0.8667, 0.8667, 0.8667]], "relaxed_in": "r²SCAN", "starting_structure": "a calculated one from the Materials Project"}, "values": {"band_gap_eV": 2.12, "gap_type": "direct", "least_direct_gap_eV": 2.12}, "ground_state": {"method": "r²SCAN", "program": "dft", "energy_above_hull_meV_per_atom": 0, "band_gap_eV": 1.33, "magnetic_order": "antiferromagnetic"}, "run_times": {"this_property": ["HSE06 single point with band energies (28 atoms, 3×3×3 k-mesh, bands at 6 k-points, spin-polarised): 2.0 min on 32 vCPUs (Intel Xeon)."]}}